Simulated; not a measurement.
{"formula": "Sr2AuPaS5", "space_group": "Cmc2_1", "property": "Bader charges", "method": {"name": "r²SCAN+rVV10, with Bader's analysis of the density", "program": "our DFT code", "known_error": "In our tests on over 100 crystals, our DFT code's and VASP's mean charges of an element differed by 0.01 e in the median, and by about 0.3 e at most, in perchlorates, where our DFT code's match a calculation with all the electrons."}, "notes": ["Sites are numbered by element in the order of the structure's list, and are given only where an element's atoms differ by 0.05 e or more.", "A Bader charge is not an oxidation state: in a salt it's usually smaller, and in an alloy it also counts how the atoms share the space.", "Our own script averages the atoms' charges, and gives any maximum of the density on a bond between two like atoms of a non-metal or metalloid to those atoms.", "The values leave out spin–orbit coupling.", "The remaining notes are on the crystal's structure and ground state.", "Few compounds of Pa have been made, so a missing competing phase is likelier than usual.", "The ground state's two gaps alone don't show whether spin–orbit coupling has inverted the bands.", "With spin–orbit coupling a gap in r²SCAN+rVV10 is usually too narrow, unless the bands are inverted, so it needn't be nearer the real one than the gap without."], "caution": "The crystal's structure or ground state is in some doubt; see the notes after the results.", "structure": {"cell": {"a": 4.065, "b": 17.258, "c": 12.322}, "sites": [["Sr", "4a", 0, 0.1056, 0], ["Sr", "4a", 0, 0.1157, 0.3639], ["Au", "4a", 0, 0.4455, 0.2427], ["Pa", "4a", 0, 0.2026, 0.6702], ["S", "4a", 0, 0.0568, 0.629], ["S", "4a", 0, 0.2879, 0.025], ["S", "4a", 0, 0.2949, 0.3161], ["S", "4a", 0, 0.3541, 0.6773], ["S", "4a", 0, 0.4975, 0.9207]], "relaxed_in": "r²SCAN+rVV10", "starting_structure": "a calculated one from the Alexandria database"}, "values": {"mean_charges_e": {"Sr": 1.55, "Au": 0.03, "Pa": 2.29, "S": -1.08}, "charges_of_unlike_sites_e": {"S1": -0.77, "S2": -1.17, "S3": -1.11, "S4": -1.25, "S5": -1.13}, "mean_basin_volumes_Å3": {"Sr": 18.9, "Au": 23.2, "Pa": 18.6, "S": 27.3}}, "ground_state": {"method": "r²SCAN+rVV10", "program": "our DFT code", "energy_above_hull_meV_per_atom": 25, "magnetic_order": "none"}, "notes_on_the_results": {"notes": ["The remaining notes are on the crystal's structure and ground state.", "In r²SCAN+rVV10, a gap as narrow as this crystal's is often half the real one, or less."]}, "run_times": {"this_property": ["Our DFT code, r²SCAN+rVV10 single point with Bader charges (18 atoms, 120 k-points): 45 s on 16 vCPUs (Intel Xeon)."]}}